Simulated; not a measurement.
{"formula": "Sb", "space_group": "Pm-3m", "property": "electron–phonon coupling and superconductivity", "method": {"name": "An attempt at harmonic phonons and their coupling to the electrons by linear response in r²SCAN, without spin–orbit coupling, and then at the isotropic Eliashberg equations, with an assumed μ* of 0.13, the conventional value (arXiv:cond-mat/9604124), which we take at the phonons' root mean square energy", "program": "dft", "known_error": "In our tests, several metals that have been made had an imaginary phonon in PBEsol, and of the 48 that didn't, three had one in r²SCAN."}, "notes": ["The second relaxation and the linear response have no dispersion forces.", "The remaining notes are on the crystal's structure and ground state.", "A measured crystal that otherwise matches it is reported with a distortion to a lower symmetry, which the calculated one lacks.", "A real form can lie above another if it is made at high pressure or temperature. DFT can also misrank two forms, as r²SCAN puts rutile above anatase, and hcp Co above bcc."], "caution": "Some of these results are doubtful; see the notes after them.", "structure": {"cell": {"a": 3.072}, "sites": [["Sb", "1a", 0, 0, 0]], "relaxed_in": "r²SCAN+rVV10", "starting_structure": "a calculated one from the Materials Project"}, "values": {"electron_phonon_coupling_lambda": null, "superconducting_temperature_K": null}, "measured": ["The measured resistivity is 39 μΩ cm, at 273 K, for the crystal whose published structure has space group R-3m (quoted by Wikipedia).", "A measured resistivity includes scattering by defects, and in a magnet by spins."], "ground_state": {"method": "r²SCAN+rVV10", "program": "dft", "energy_above_hull_meV_per_atom": 46, "magnetic_order": "none"}, "notes_on_the_results": {"notes": ["No value is given. In r²SCAN it has an imaginary harmonic phonon, of 15.7i meV at q = (0.5, 0.5, 0.5) in the reciprocal axes of the cell that is given. The crystal may distort, or be held by its atoms' own motion, or the functional may be wrong. Over the three modes of that frequency, Sb has 100% of the atoms' mean square displacement. Of the mean square motion between Sb and its nearest neighbours (Sb), 33% is along the bonds and the rest across them. There were 2 runs, in which the phonons' mesh, the k-points and the Fermi surface's mesh stood for supercells of the following widths. At 15, 46 and 117 Å, some phonons came out imaginary between the calculated wavevectors, and λ was 0.83. At 17, 52 and 140 Å, a calculated phonon was imaginary, at 15.7i meV. The last run that gave numbers is the one at 15, 46 and 117 Å.", "The run's numbers follow all the same. They may be far off.", "The DFT code relaxed the crystal again in r²SCAN, where its volume is 1.4% larger. Linear response gave its harmonic phonons and their coupling to the electrons, on a mesh that stands for a supercell 15 Å wide. The electrons' smearing of 0.4 eV, with which the phonons were calculated, can hide a weak charge-density wave. For the sums over the Fermi surface, the phonons and their coupling were interpolated onto a much denser mesh.", "Coupling: λ = 0.83, with 0.47 states per eV per atom at r²SCAN's Fermi level. The phonons that couple have a logarithmic mean of 10.6 meV and a root mean square of 11.1 meV, so λ⟨ω²⟩ = 102 meV². That product goes inversely as the mass of the atoms that move, so it weighs light atoms most, and compares the strength of scattering only between crystals of like masses. The highest phonon is 17.1 meV.", "Phonons under 11.1 meV give half of λ. By wavevector, the 25% of the zone that couples most strongly gives half.", "Transition: the isotropic Eliashberg equations give 5.0 K with an assumed repulsion of μ* = 0.13 at the phonons' root mean square energy, 6.3 K with 0.10 and 3.8 K with 0.16. McMillan's formula gives 5.1 K, and Allen and Dynes's 5.3 K.", "The anisotropic equations, which let the gap vary over the Fermi surface as it can in a clean crystal, and follow the density of states away from the Fermi level, give 5.1 K. At a quarter of that temperature, the middle 90% of the states at the Fermi level have gaps of 0.68 to 0.96 meV, a spread of 35% of their mean.", "The coupling makes the electrons 1 + λ = 1.83 times as heavy, and with that their heat capacity over the temperature is γ = 2.03 mJ/(mol K²) per formula unit. The bands alone give a plasma energy of E = 10.7 eV and a Fermi speed of v = 1.65 × 10⁶ m/s, in the mean over directions. Without defects, the London penetration depth is then ħc√(1 + λ)/E = 25 nm. Mitrović's fit gives a superconducting gap of Δ = 0.794 meV for the isotropic transition, and so a coherence length of ħv/(πΔ(1 + λ)) = 239 nm.", "With an eighth of the points on the mesh for the Fermi surface, λ comes out within 1%, and the transition within 0.1 K. The full mesh's density of states is within 3% of the converged one. These numbers are from the run at 15, 46 and 117 Å. The phonons were calculated directly at none of the wavevectors that would double the primitive cell, so an instability there could be missed. The usual correction of the interpolated phonons, from a finer mesh of k-points, couldn't be had, so they are interpolated plainly, which can put λ a fifth or more off.", "The remaining notes are on the crystal's structure and ground state.", "Another structure of this formula, a measured one (COD 9009655) in space group R-3m, whose strongest bonds, judged by their lengths, form layers, lies 45 meV per atom below the crystal."]}, "run_times": {"this_property": ["r²SCAN single point (1 atom, 500 k-points): 4 s on 4 vCPUs (AMD EPYC).", "r²SCAN relaxation, 2 runs (1 atom): 6 s (6,750 k-points, 3 steps) and 7 s (3,456 k-points, 5 steps) on 4 vCPUs (AMD EPYC).", "r²SCAN DFPT electron–phonon coupling with its ground state, Boltzmann resistivity and Eliashberg equations (1 atom, 15×15×15 k-mesh, 5×5×5 q-mesh, 38×38×38 fine k- and q-mesh): 65 s on 16 vCPUs (AMD EPYC).", "r²SCAN DFPT electron–phonon coupling with its ground state, Boltzmann resistivity and Eliashberg equations, stopped early after an imaginary phonon (1 atom, 3,456 k-points, 128-point q-mesh): 25 s on 16 vCPUs (AMD EPYC).", "Together these used 25 vCPU-minutes."]}}